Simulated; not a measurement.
{"series": "Responses to fields and strains: HfO2 with n Sc on cation sites and n V on cation sites, in a cell of 32 formula units, stress-free", "what_changes": "the number n", "about": "These values are gathered from the members' own records, and the series may have further members that aren't given here. A pair of members is compared in the methods that have both. The methods disagree on it if two put it in opposite orders, each by more than any stated margin, and it's otherwise too close to tell if one is within that margin. Signs are counted likewise. A percentage is null where the mean size is within the margin. Agreement between methods doesn't show that they're right.", "quantities": [{"quantity": "the polar phase's mean static permittivity", "methods_and_checks": ["DFT, for one domain at 0 K, from structures that the learned potential PET-MAD proposed. Each functional has its own relaxations. Against measurements, the static permittivity of stress-free cells in r²SCAN+rVV10 had errors of −31 to +145% (8 values) in HfO2 and its alloys and −11 to +27% (6 values) in ZrO2 and its alloys."], "members": [{"member": "n = 0 (Hf32O64)", "r²SCAN+rVV10": 20.9, "r²SCAN": 21.6, "PBEsol": 22.3, "LDA": 21.1, "HSE06": 20.8}, {"member": "n = 1 (Hf30ScVO64)", "r²SCAN+rVV10": 23.7, "r²SCAN": 24.2, "PBEsol": 25.6, "LDA": 25.1, "HSE06": 23.2}, {"member": "n = 2 (Hf28Sc2V2O64)", "r²SCAN+rVV10": 30.1, "r²SCAN": 27.8, "PBEsol": 29.1, "LDA": 25.2, "HSE06": 27.0}, {"member": "n = 3 (Hf26Sc3V3O64)", "r²SCAN+rVV10": 29.6, "r²SCAN": 28.4, "PBEsol": 30.0, "LDA": 32.1, "HSE06": 26.7}], "agreement": {"margin": 0.3, "all methods": {"on_each_member's_sign": {"agree": 4, "disagree": 0}, "on_each_pair's_order": {"agree": 4, "disagree": 1, "too_close_to_tell": 1}}, "r²SCAN against r²SCAN+rVV10": {"on_each_member's_sign": {"agree": 4, "disagree": 0}, "on_each_pair's_order": {"agree": 5, "disagree": 1}, "mean_difference": -0.575, "mean_absolute_difference_as_percent_of_the_mean_size": 4.5, "mean_absolute_difference_in_changes_between_members_as_percent_of_their_mean_size": 31.9}, "PBEsol against r²SCAN+rVV10": {"on_each_member's_sign": {"agree": 4, "disagree": 0}, "on_each_pair's_order": {"agree": 5, "disagree": 1}, "mean_difference": 0.675, "mean_absolute_difference_as_percent_of_the_mean_size": 4.5, "mean_absolute_difference_in_changes_between_members_as_percent_of_their_mean_size": 29.0}, "LDA against r²SCAN+rVV10": {"on_each_member's_sign": {"agree": 4, "disagree": 0}, "on_each_pair's_order": {"agree": 4, "disagree": 1, "too_close_to_tell": 1}, "mean_difference": -0.2, "mean_absolute_difference_as_percent_of_the_mean_size": 8.6, "mean_absolute_difference_in_changes_between_members_as_percent_of_their_mean_size": 69.9}, "HSE06 against r²SCAN+rVV10": {"on_each_member's_sign": {"agree": 4, "disagree": 0}, "on_each_pair's_order": {"agree": 5, "disagree": 0, "too_close_to_tell": 1}, "mean_difference": -1.65, "mean_absolute_difference_as_percent_of_the_mean_size": 6.3, "mean_absolute_difference_in_changes_between_members_as_percent_of_their_mean_size": 34.0}}}, {"quantity": "the polar phase's e33, in C/m²", "methods_and_checks": ["DFT, for one domain at 0 K, from structures that the learned potential PET-MAD proposed. Each functional has its own relaxations. Signs are for an axis along the polarisation, as counted from the fluorite structure. This quantity wasn't checked against measurements in HfO2 or ZrO2."], "members": [{"member": "n = 0 (Hf32O64)", "r²SCAN+rVV10": -1.4, "r²SCAN": -1.27, "PBEsol": -1.34, "LDA": -1.47, "HSE06": -1.3}, {"member": "n = 1 (Hf30ScVO64)", "r²SCAN+rVV10": -1.56, "r²SCAN": -1.48, "PBEsol": -1.48, "LDA": -2.22, "HSE06": -1.49}, {"member": "n = 2 (Hf28Sc2V2O64)", "r²SCAN+rVV10": -2.47, "r²SCAN": -1.94, "PBEsol": -1.65, "LDA": -1.78, "HSE06": -1.78}, {"member": "n = 3 (Hf26Sc3V3O64)", "r²SCAN+rVV10": -1.85, "r²SCAN": -0.87, "PBEsol": -1.5, "LDA": -1.33, "HSE06": -0.7}], "agreement": {"margin": 0.015, "all methods": {"on_each_member's_sign": {"agree": 4, "disagree": 0}, "on_each_pair's_order": {"agree": 3, "disagree": 3}}, "r²SCAN against r²SCAN+rVV10": {"on_each_member's_sign": {"agree": 4, "disagree": 0}, "on_each_pair's_order": {"agree": 4, "disagree": 2}, "mean_difference": 0.43, "mean_absolute_difference_as_percent_of_the_mean_size": 23.6, "mean_absolute_difference_in_changes_between_members_as_percent_of_their_mean_size": 88.6}, "PBEsol against r²SCAN+rVV10": {"on_each_member's_sign": {"agree": 4, "disagree": 0}, "on_each_pair's_order": {"agree": 6, "disagree": 0}, "mean_difference": 0.328, "mean_absolute_difference_as_percent_of_the_mean_size": 18.0, "mean_absolute_difference_in_changes_between_members_as_percent_of_their_mean_size": 72.9}, "LDA against r²SCAN+rVV10": {"on_each_member's_sign": {"agree": 4, "disagree": 0}, "on_each_pair's_order": {"agree": 3, "disagree": 3}, "mean_difference": 0.12, "mean_absolute_difference_as_percent_of_the_mean_size": 26.6, "mean_absolute_difference_in_changes_between_members_as_percent_of_their_mean_size": 132.6}, "HSE06 against r²SCAN+rVV10": {"on_each_member's_sign": {"agree": 4, "disagree": 0}, "on_each_pair's_order": {"agree": 4, "disagree": 2}, "mean_difference": 0.503, "mean_absolute_difference_as_percent_of_the_mean_size": 27.6, "mean_absolute_difference_in_changes_between_members_as_percent_of_their_mean_size": 109.4}}}, {"quantity": "the polar phase's d33 with its plane clamped, in pm/V", "methods_and_checks": ["DFT, for one domain at 0 K, from structures that the learned potential PET-MAD proposed. Each functional has its own relaxations. Signs are for an axis along the polarisation, as counted from the fluorite structure. This quantity wasn't checked against measurements in HfO2 or ZrO2."], "members": [{"member": "n = 0 (Hf32O64)", "r²SCAN+rVV10": -3.42, "r²SCAN": -3.1, "PBEsol": -3.42, "LDA": -3.64, "HSE06": -3.11}, {"member": "n = 1 (Hf30ScVO64)", "r²SCAN+rVV10": -3.98, "r²SCAN": -3.76, "PBEsol": -3.93, "LDA": -6.77, "HSE06": -3.8}, {"member": "n = 2 (Hf28Sc2V2O64)", "note": "Its own record lists a doubt. The polar phase's softest strain has a modulus of 70 GPa in r²SCAN+rVV10, 56 GPa in r²SCAN, 56 GPa in PBEsol, 87 GPa in LDA and 48 GPa in HSE06, so the constants d that involve it are uncertain.", "r²SCAN+rVV10": -6.8, "r²SCAN": -5.29, "PBEsol": -4.71, "LDA": -4.71, "HSE06": -4.84}, {"member": "n = 3 (Hf26Sc3V3O64)", "note": "Its own record lists a doubt. The polar phase's softest strain has a modulus of 23 GPa in r²SCAN+rVV10, 39 GPa in r²SCAN, 22 GPa in PBEsol, 32 GPa in LDA and 38 GPa in HSE06, so the constants d that involve it are uncertain.", "r²SCAN+rVV10": -5.58, "r²SCAN": -2.4, "PBEsol": -4.54, "LDA": -3.55, "HSE06": -1.93}], "agreement": {"margin": 0.05, "all methods": {"on_each_member's_sign": {"agree": 4, "disagree": 0}, "on_each_pair's_order": {"agree": 3, "disagree": 3}}, "r²SCAN against r²SCAN+rVV10": {"on_each_member's_sign": {"agree": 4, "disagree": 0}, "on_each_pair's_order": {"agree": 4, "disagree": 2}, "mean_difference": 1.31, "mean_absolute_difference_as_percent_of_the_mean_size": 26.4, "mean_absolute_difference_in_changes_between_members_as_percent_of_their_mean_size": 85.8}, "PBEsol against r²SCAN+rVV10": {"on_each_member's_sign": {"agree": 4, "disagree": 0}, "on_each_pair's_order": {"agree": 6, "disagree": 0}, "mean_difference": 0.795, "mean_absolute_difference_as_percent_of_the_mean_size": 16.1, "mean_absolute_difference_in_changes_between_members_as_percent_of_their_mean_size": 61.8}, "LDA against r²SCAN+rVV10": {"on_each_member's_sign": {"agree": 4, "disagree": 0}, "on_each_pair's_order": {"agree": 3, "disagree": 3}, "mean_difference": 0.278, "mean_absolute_difference_as_percent_of_the_mean_size": 36.0, "mean_absolute_difference_in_changes_between_members_as_percent_of_their_mean_size": 143.9}, "HSE06 against r²SCAN+rVV10": {"on_each_member's_sign": {"agree": 4, "disagree": 0}, "on_each_pair's_order": {"agree": 4, "disagree": 2}, "mean_difference": 1.53, "mean_absolute_difference_as_percent_of_the_mean_size": 30.8, "mean_absolute_difference_in_changes_between_members_as_percent_of_their_mean_size": 102.7}}}, {"quantity": "the tetragonal phase's mean static permittivity", "methods_and_checks": ["DFT, for one domain at 0 K, from structures that the learned potential PET-MAD proposed. Each functional has its own relaxations. Against measurements, the static permittivity of stress-free cells in r²SCAN+rVV10 had errors of −31 to +145% (8 values) in HfO2 and its alloys and −11 to +27% (6 values) in ZrO2 and its alloys."], "members": [{"member": "n = 0 (Hf32O64)", "r²SCAN+rVV10": 79.6, "r²SCAN": 122.1, "PBEsol": 85.4, "LDA": 56.2, "HSE06": 81.3}, {"member": "n = 1 (Hf30ScVO64)", "note": "In r²SCAN and HSE06 the tetragonal cell has distorted with the cell's own period, and only 37% of the Hf and Zr that could have eight bonds keep them. That can halve its permittivity. The other methods are in a less distorted form. In r²SCAN+rVV10 the tetragonal cell would deform if it were wholly free, so its permittivity is only that of a held cell. The other methods weren't tested for that. The tetragonal phase's ions don't respond linearly to fields of ±1 MV/cm in r²SCAN+rVV10, so its linear values may hold only for much smaller ones.", "PBEsol": 67.9, "LDA": 47.7, "HSE06": 28.2}, {"member": "n = 2 (Hf28Sc2V2O64)", "note": "In every method the tetragonal cell has distorted with the cell's own period, and only 46 to 57% of the Hf and Zr that could have eight bonds keep them. That can halve its permittivity. In r²SCAN+rVV10 the tetragonal cell would deform if it were wholly free, so its permittivity is only that of a held cell. The other methods weren't tested for that.", "PBEsol": 55.9, "LDA": 59.5, "HSE06": 54.5}, {"member": "n = 3 (Hf26Sc3V3O64)", "note": "In every method the tetragonal cell has distorted with the cell's own period, and only 54 to 69% of the Hf and Zr that could have eight bonds keep them. That can halve its permittivity. In r²SCAN+rVV10 the tetragonal cell would deform if it were wholly free, so its permittivity is only that of a held cell. The other methods weren't tested for that. The tetragonal phase's ions don't respond linearly to fields of ±1 MV/cm in r²SCAN+rVV10, so its linear values may hold only for much smaller ones.", "PBEsol": 44.9, "LDA": 43.3, "HSE06": 38.7}]}, {"quantity": "the monoclinic phase's mean static permittivity", "methods_and_checks": ["DFT, for one domain at 0 K, from structures that the learned potential PET-MAD proposed. Each functional has its own relaxations. Against measurements, the static permittivity of stress-free cells in r²SCAN+rVV10 had errors of −31 to +145% (8 values) in HfO2 and its alloys and −11 to +27% (6 values) in ZrO2 and its alloys."], "members": [{"member": "n = 0 (Hf32O64)", "r²SCAN+rVV10": 17.3, "r²SCAN": 17.6, "PBEsol": 18.2, "LDA": 17.5, "HSE06": 17.0}, {"member": "n = 1 (Hf30ScVO64)", "r²SCAN+rVV10": 18.9, "r²SCAN": 19.2, "PBEsol": 19.8, "LDA": 18.7, "HSE06": 18.4}, {"member": "n = 2 (Hf28Sc2V2O64)", "r²SCAN+rVV10": 20.8, "r²SCAN": 20.3, "PBEsol": 25.1, "LDA": 20.7, "HSE06": 19.4}, {"member": "n = 3 (Hf26Sc3V3O64)", "r²SCAN+rVV10": 21.8, "r²SCAN": 21.7, "PBEsol": 26.6, "LDA": 22.0, "HSE06": 20.8}], "agreement": {"margin": 0.2, "all methods": {"on_each_member's_sign": {"agree": 4, "disagree": 0}, "on_each_pair's_order": {"agree": 6, "disagree": 0}}, "r²SCAN against r²SCAN+rVV10": {"on_each_member's_sign": {"agree": 4, "disagree": 0}, "on_each_pair's_order": {"agree": 6, "disagree": 0}, "mean_difference": 0.0, "mean_absolute_difference_as_percent_of_the_mean_size": 1.5, "mean_absolute_difference_in_changes_between_members_as_percent_of_their_mean_size": 18.2}, "PBEsol against r²SCAN+rVV10": {"on_each_member's_sign": {"agree": 4, "disagree": 0}, "on_each_pair's_order": {"agree": 6, "disagree": 0}, "mean_difference": 2.73, "mean_absolute_difference_as_percent_of_the_mean_size": 13.8, "mean_absolute_difference_in_changes_between_members_as_percent_of_their_mean_size": 98.1}, "LDA against r²SCAN+rVV10": {"on_each_member's_sign": {"agree": 4, "disagree": 0}, "on_each_pair's_order": {"agree": 6, "disagree": 0}, "mean_difference": 0.025, "mean_absolute_difference_as_percent_of_the_mean_size": 0.9, "mean_absolute_difference_in_changes_between_members_as_percent_of_their_mean_size": 9.7}, "HSE06 against r²SCAN+rVV10": {"on_each_member's_sign": {"agree": 4, "disagree": 0}, "on_each_pair's_order": {"agree": 6, "disagree": 0}, "mean_difference": -0.8, "mean_absolute_difference_as_percent_of_the_mean_size": 4.1, "mean_absolute_difference_in_changes_between_members_as_percent_of_their_mean_size": 24.7}}}]}